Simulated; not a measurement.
{"formula": "SrCN2", "space_group": "R-3m", "property": "relaxed structure and ground state", "method": {"name": "r²SCAN", "program": "dft", "in_general": "The crystal is relaxed with density functional theory in a plane-wave PAW code, using r²SCAN, a meta-GGA functional, with spin. DFT starts from a learned potential's guess (PET-MAD or PET-OMat) where that lies near the starting structure, and from the starting structure too where the guess goes far. A few collinear magnetic orders are tried wherever a moment survives, and the relaxation keeps the starting symmetry unless such an order lowers it. All this is at 0 K, for perfectly ordered crystals, without zero-point energy, spin–orbit coupling, a Hubbard U or long-range dispersion forces."}, "values": {"volume_Å3_per_atom": 17.19, "density_g_per_cm3": 3.08, "formation_energy_eV_per_atom": -0.982, "cohesive_energy_eV_per_atom": 5.73, "band_gap_eV": 3.55, "least_direct_gap_eV": 4.5, "magnetic_order": "none"}, "structure": {"cell": {"a": 3.973, "c": 15.095}, "sites": [["Sr", "3a", 0, 0, 0], ["C", "3b", 0, 0, 0.5], ["N", "6c", 0, 0, 0.4185]], "relaxed_in": "r²SCAN", "starting_structure": "a measured one from the Crystallography Open Database", "before_relaxation": {"space_group": "R-3m", "cell": {"a": 3.973, "c": 15.028}, "sites": [["Sr", "3a", 0, 0, 0], ["C", "3b", 0, 0, 0.5], ["N", "6c", 0, 0, 0.418]]}}, "measured": ["Measured at an unlisted temperature: a = 3.973 Å and c = 15.028 Å (Liao and Dronskowski, Acta Crystallographica E, 2004; COD 2204347). The relaxed volume is 0.5% larger. In the measured cell, the relaxed fractional coordinates put every atom within 0.01 Å of its measured place."], "notes_on_the_results": {"notes": ["Relaxed SrCN₂: space group R-3m, 4 atoms in the primitive cell, 17.19 Å³ per atom, 3.08 g/cm³", "Neighbours: Sr has 6 N at 2.63 Å [SrN₆ octahedron, angles 82 to 98°]. C has 2 N at 1.23 Å (180° apart). N has 1 C at 1.23 Å and 3 Sr at 2.63 Å. The shortest Sr–Sr distance is 3.97 Å.", "Formation energy: −0.982 eV per atom, from fcc Sr (space group Fm-3m, ferromagnetic in r²SCAN, unlike the real metal; the moments lower it by about 8 meV per atom), graphite (space group P6_3/mmc) and N₂ molecules.", "Magnetism: no moments survive from a start with parallel spins.", "Band gap (r²SCAN): 3.55 eV, indirect, from the zone-boundary point k = (0, 0, 1.5) to Γ. The least direct gap is 4.50 eV, at a point near k = (0.02, 0, 0.67). Here k is in the reciprocal axes of the conventional cell."]}, "run_times": {"this_calculation": ["r²SCAN single point, 2 runs (4 atoms): 3 s (675 k-points) and 4 s (196 k-points, spin-polarised) on 4 vCPUs (Intel Xeon 6975P-C).", "r²SCAN relaxation (4 atoms, 196 k-points, 6 steps): 7 s on 4 vCPUs (Intel Xeon 6975P-C).", "r²SCAN single point with band energies, 3 runs (4 atoms, 196 k-points): from 5 s (bands at 99 k-points) to 5 s (bands at 15 k-points) on 4 vCPUs (AMD EPYC), summing to 15 s.", "Together these used 1.9 vCPU-minutes."]}}